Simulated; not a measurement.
{"formula": "BAsO3", "space_group": "P2_1/c", "property": "large polarons", "method": {"name": "r²SCAN+rVV10, by Fröhlich's model and Feynman's solution of it, from the band masses, the Born charges and the vibrations at Γ, with the response to a field in r²SCAN", "program": "dft", "known_error": "In our tests on six simple semiconductors and halides, the electrons' coupling lay within 20% of the value that follows from measurements in five (listed by Devreese, arXiv:cond-mat/0004497) and was half of it in CuCl (whose measured phonon we took from memory), and holes, edges of d or f bands and compounds of Pb, Bi or Po weren't tested."}, "notes": ["Spin–orbit coupling is left out. Where an edge is made of the levels of As, other than s levels, it can change that carrier's mass severalfold, and the other values change with the mass.", "Masses are in electron masses, at the polar phonons' energy from each band edge, and α is the Fröhlich coupling. The model leaves out short-range forces, which can trap a carrier whatever its α.", "Here k is in the reciprocal vectors of the cell that is given.", "The remaining notes are on the crystal's structure and ground state.", "The gap in r²SCAN+rVV10 is typically 20 to 30% too narrow, by our tests."], "structure": {"cell": {"a": 6.453, "b": 4.891, "c": 8.257, "beta": 106.56}, "sites": [["B", "4e", 0.2085, 0.2431, 0.1276], ["As", "4e", 0.234, 0.6528, 0.3826], ["O", "4e", 0.0536, 0.0861, 0.1684], ["O", "4e", 0.2723, 0.4954, 0.1972], ["O", "4e", 0.31, 0.151, 0.0133]], "relaxed_in": "r²SCAN+rVV10", "starting_structure": "a calculated one from the Open Quantum Materials Database"}, "values": {"electron_frohlich_coupling": 2.22, "electron_polaron_binding_meV": 179, "electron_polaron_mass_m_e": 1.9, "hole_frohlich_coupling": 3.74, "hole_polaron_binding_meV": 304, "hole_polaron_mass_m_e": 9.7, "mean_longitudinal_polar_phonon_meV": 78}, "ground_state": {"method": "r²SCAN+rVV10", "program": "dft", "energy_above_hull_meV_per_atom": 44, "magnetic_order": "none"}, "notes_on_the_results": {"notes": ["ε∞ is 3.17 and ε₀ is 5.88, and 1/ε∞ − 1/ε₀, as a mean over directions, is 0.144. The longitudinal polar modes that screen most lie between 23 and 173 meV. One mean stands for them only roughly.", "Electrons, at the zone-boundary point k = (0.5, 0, 0): the conductivity mass is 1.2, and α uses ⟨√m⟩² = 1.2. Summed over the polar modes, α is 2.22, and with a mean phonon of 78 meV the length √(ħ/2mω) is 6.4 Å. The polaron is bound by 179 meV, and its mass is 1.9.", "Holes, at a point near k = (0.5, 0.28, 0): the conductivity mass is 3.9, and α uses ⟨√m⟩² = 3.3. Summed over the polar modes, α is 3.74, and with a mean phonon of 77 meV the length √(ħ/2mω) is 3.9 Å. The polaron is bound by 304 meV, and its mass is 9.7. By direction and band, the masses run from about 2.3 to 11 or more, so one mass stands for them only roughly. So heavy a carrier, with so short a length, may really be a small polaron, which this model doesn't describe. The band is no ellipsoid, and by a rough estimate its warping could change the polaron's mass by a tenth to a fifth.", "Each band within 0.12 eV of an edge is calculated out to 0.4 Å⁻¹ from it, and interpolated smoothly between the calculated directions. The conductivity mass is from the carriers' mean squared speed in those bands, by Boltzmann's weights. Their kT is set to two fifths of the phonons' energy, so that a parabolic band's current would be carried at that energy.", "For the coupling and the range of masses, a band is taken as a parabola in each direction, which understates α and the polaron's mass where it flattens further out. Where it doesn't reach the phonons' energy, the parabola is fitted where it comes nearest to that, and is rough. In the coupling, a split-off band counts by its Boltzmann factor at 300 K, or is left out if it's over 0.04 eV away and flat in some direction. A polaron's mass is the conductivity mass times the factor that Feynman's whole solution gives for the ellipsoid that best fits its band."]}, "run_times": {"this_property": ["r²SCAN+rVV10 finite-difference Γ-point phonons with their ground state (20 atoms, 36 k-points): 57 s on 16 vCPUs (AMD EPYC).", "r²SCAN DFPT permittivity and Born charges with their ground state (20 atoms, 36 k-points, further k-points of its own for the field's response): 13 s on 16 vCPUs (AMD EPYC).", "r²SCAN+rVV10 single point with band energies, 2 runs (20 atoms, 36 k-points): 11 s (bands at 197 k-points) and 18 s (bands at 105 k-points) on 16 vCPUs (Intel Xeon).", "r²SCAN+rVV10 single point with band energies (20 atoms, 36 k-points, bands at 1 k-point): 15 s on 4 vCPUs (Intel Xeon).", "Together these used 27 vCPU-minutes."]}}